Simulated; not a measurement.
{"formula": "MnTi2Te6", "space_group": "C2/m", "property": "one free layer's structure and bands, and the energy to peel it off the crystal", "method": {"name": "r²SCAN+rVV10", "program": "dft", "known_error": "Layers with moments or a Hubbard U are all but untested against measurement, and in our tests of r²SCAN+rVV10 on others its exfoliation energies lay within the wide scatter of measurements for three crystals and 35% under the one measurement for a fourth, and of gapless layers only graphene has been compared, whose work function it put 0.3 eV too low."}, "notes": ["The layer's values leave out spin–orbit coupling.", "The free layer keeps the order of spins that it has within the crystal, and no other was tried.", "r²SCAN can give a metal moments that the real one lacks, so the layer's may be false, and so may the bands that it has with them.", "The shortest contact between the crystal's layers is Te–Te.", "The layer was relaxed with about 14 Å of vacuum between its images, keeping its symmetry, and wasn't tested for distortions or unstable vibrations. Its cell is converged to about 0.3% by its stress, with any steps made between relaxations in fixed cells.", "The space group and the ground state are the bulk crystal's, as are the sizes of the errors in the later notes, though their warnings about the method hold for the layer too.", "The remaining notes are on the crystal's structure and ground state.", "r²SCAN+rVV10 can give a metal moments that are too large, or that the real one lacks, and can choose the wrong order."], "structure": {"free_layer": {"layer_group_in_its_standard_setting": "c2/m11", "cell": {"a": 3.795, "b": 9.949, "gamma": 100.99}, "columns": ["element", "x", "y", "height_Å", "moment_within_its_sphere_μB"], "atoms": [["Mn", 0.0, 0.0, 0.0, 3.49], ["Ti", 0.6686, 0.3373, -0.01, 0.19], ["Ti", 0.3313, 0.6627, 0.01, 0.19], ["Te", 0.222, 0.4441, -1.744, -0.03], ["Te", 0.8901, 0.7801, -1.647, -0.08], ["Te", 0.5542, 0.1084, -1.61, -0.12], ["Te", 0.4458, 0.8916, 1.61, -0.12], ["Te", 0.11, 0.2199, 1.647, -0.08], ["Te", 0.778, 0.556, 1.744, -0.03]], "relaxed_in": "r²SCAN+rVV10"}, "bulk_crystal": {"cell": {"a": 14.449, "b": 3.832, "c": 9.23, "beta": 107.03}, "sites": [["Mn", "2a", 0, 0, 0], ["Ti", "4i", 0.329, 0, 0.6628], ["Te", "4i", 0.0279, 0, 0.3038], ["Te", "4i", 0.3119, 0, 0.3571], ["Te", "4i", 0.3607, 0, 0.9711]], "relaxed_in": "r²SCAN+rVV10", "starting_structure": "a calculated one from the Alexandria database"}}, "values": {"exfoliation_energy_meV_per_Å2": 21.6, "exfoliation_energy_meV_per_atom": 91, "layer_band_gap_eV": 0.0, "layer_states_at_fermi_level_per_eV_per_atom": 0.35, "layer_work_function_eV": 4.95, "layer_magnetic_order": "ferromagnetic", "layer_net_moment_μB_per_formula_unit": 3.32, "layer_thickness_between_outermost_nuclei_Å": 3.49, "layer_strain_when_freed_percent": {"least": -1.5, "greatest": -1.0}, "layer_spacing_in_the_crystal_Å": 6.43, "shortest_contact_between_layers_Å": 3.81}, "ground_state": {"method": "r²SCAN+rVV10", "program": "dft", "energy_above_hull_meV_per_atom": 18, "magnetic_order": "ferromagnetic"}, "run_times": {"this_property": ["r²SCAN+rVV10 single point, 11 runs (9 atoms, spin-polarised): from 23 s (90 k-points, cell with vacuum) to 4.0 min (990 k-points) on 16 vCPUs, summing to 15 min.", "r²SCAN+rVV10 relaxation in a fixed cell, 6 runs (9 atoms, 90 k-points, spin-polarised, cell with vacuum): from 26 s to 58 s (both of those: 5 steps) on 16 vCPUs, summing to 3.8 min.", "r²SCAN+rVV10 single point with band energies (9 atoms, 90 k-points, bands at 96 k-points, spin-polarised, cell with vacuum): 26 s on 16 vCPUs (AMD EPYC).", "Together these used 5.0 vCPU-hours."]}}